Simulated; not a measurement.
{"formula": "Rb6HgSe4", "space_group": "P6_3mc", "property": "infrared spectrum", "method": {"name": "r²SCAN+rVV10, from the harmonic vibrations at Γ and the Born charges, with the response to a field in r²SCAN", "program": "dft", "known_error": "In our tests of r²SCAN on 200 measured infrared and Raman lines of 41 crystals, half of the frequencies were within 1.6% and nine in ten within 7%, soft ones worst, but no intensity was compared with a measurement."}, "notes": ["By symmetry, the optical modes are 11E2, seen in Raman spectra alone; 7A1 + 10E1, seen in both Raman and infrared spectra; and 3A2 + 8B1 + 3B2, seen in neither.", "Only a few kinds of bond are examined in naming a mode's motion, so it may also stretch others.", "The lines are at their harmonic, transverse frequencies. Stability away from Γ wasn't calculated. Intensities are areas, averaged over directions and for a mole of the formula as it's written. A relative one has the largest as 100, and is null where symmetry forbids the line. Brackets give the direction of the field that is absorbed. Only the main shares of the kinetic energy are given.", "The values leave out spin–orbit coupling.", "The remaining notes are on the crystal's structure and ground state.", "The gap in r²SCAN+rVV10 is typically 20 to 30% too narrow, by our tests."], "caution": "Some of these results are doubtful; see the notes after them.", "values": {"infrared_active_lines": 17, "strongest_line_cm-1": 109, "its_intensity_km_per_mol": 284, "total_intensity_km_per_mol": 982, "highest_polar_longitudinal_frequency_cm-1": 162, "lines": [{"frequency_cm-1": 36, "symmetry": "E2", "relative_intensity": null, "raman_active": true, "kinetic_energy": "Rb 65%, Se 28%"}, {"frequency_cm-1": 39, "symmetry": "B1", "relative_intensity": null, "raman_active": false, "kinetic_energy": "Hg 65%, Rb 18%, Se 17%", "motion": "shifts HgSe₄ groups"}, {"frequency_cm-1": 43, "symmetry": "E2", "relative_intensity": null, "raman_active": true, "kinetic_energy": "Hg 52%, Rb 26%, Se 22%"}, {"frequency_cm-1": 43, "symmetry": "E1 (⊥ c)", "relative_intensity": 0, "raman_active": true, "kinetic_energy": "Rb 74%, Se 15%"}, {"frequency_cm-1": 49, "symmetry": "E1 (⊥ c)", "relative_intensity": 3, "raman_active": true, "kinetic_energy": "Rb 63%, Se 21%, Hg 16%"}, {"frequency_cm-1": 51, "symmetry": "A1 (∥ c)", "relative_intensity": 0, "raman_active": true, "kinetic_energy": "Hg 53%, Rb 42%"}, {"frequency_cm-1": 51, "symmetry": "E2", "relative_intensity": null, "raman_active": true, "kinetic_energy": "Rb 85%"}, {"frequency_cm-1": 58, "symmetry": "B2", "relative_intensity": null, "raman_active": false, "kinetic_energy": "Rb 56%, Se 44%"}, {"frequency_cm-1": 59, "symmetry": "A2", "relative_intensity": null, "raman_active": false, "kinetic_energy": "Se 52%, Rb 48%"}, {"frequency_cm-1": 60, "symmetry": "E2", "relative_intensity": null, "raman_active": true, "kinetic_energy": "Rb 92%"}, {"frequency_cm-1": 61, "symmetry": "B1", "relative_intensity": null, "raman_active": false, "kinetic_energy": "Rb 85%"}, {"frequency_cm-1": 64, "symmetry": "E2", "relative_intensity": null, "raman_active": true, "kinetic_energy": "Rb 83%"}, {"frequency_cm-1": 67, "symmetry": "B2", "relative_intensity": null, "raman_active": false, "kinetic_energy": "Rb 84%, Se 16%"}, {"frequency_cm-1": 67, "symmetry": "B1", "relative_intensity": null, "raman_active": false, "kinetic_energy": "Rb 81%, Se 18%"}, {"frequency_cm-1": 68, "symmetry": "E1 (⊥ c)", "relative_intensity": 4, "raman_active": true, "kinetic_energy": "Rb 62%, Hg 32%"}, {"frequency_cm-1": 69, "symmetry": "A2", "relative_intensity": null, "raman_active": false, "kinetic_energy": "Rb 100%"}, {"frequency_cm-1": 69, "symmetry": "A1 (∥ c)", "relative_intensity": 0, "raman_active": true, "kinetic_energy": "Rb 91%"}, {"frequency_cm-1": 70, "symmetry": "A1 (∥ c)", "relative_intensity": 2, "raman_active": true, "kinetic_energy": "Rb 91%"}, {"frequency_cm-1": 71, "symmetry": "E2", "relative_intensity": null, "raman_active": true, "kinetic_energy": "Rb 78%, Se 19%"}, {"frequency_cm-1": 72, "symmetry": "E1 (⊥ c)", "relative_intensity": 4, "raman_active": true, "kinetic_energy": "Rb 89%"}, {"frequency_cm-1": 78, "symmetry": "E1 (⊥ c)", "relative_intensity": 3, "raman_active": true, "kinetic_energy": "Rb 74%, Se 25%"}, {"frequency_cm-1": 78, "symmetry": "A1 (∥ c)", "relative_intensity": 0, "raman_active": true, "kinetic_energy": "Rb 87%"}, {"frequency_cm-1": 90, "symmetry": "B1", "relative_intensity": null, "raman_active": false, "kinetic_energy": "Rb 92%"}, {"frequency_cm-1": 91, "symmetry": "E1 (⊥ c)", "relative_intensity": 11, "raman_active": true, "kinetic_energy": "Rb 56%, Se 40%"}, {"frequency_cm-1": 94, "symmetry": "E2", "relative_intensity": null, "raman_active": true, "kinetic_energy": "Rb 67%, Se 21%"}, {"frequency_cm-1": 95, "symmetry": "B1", "relative_intensity": null, "raman_active": false, "kinetic_energy": "Rb 98%"}, {"frequency_cm-1": 98, "symmetry": "E1 (⊥ c)", "relative_intensity": 16, "raman_active": true, "kinetic_energy": "Se 63%, Rb 37%", "motion": "turns HgSe₄ groups"}, {"frequency_cm-1": 103, "symmetry": "E2", "relative_intensity": null, "raman_active": true, "kinetic_energy": "Rb 46%, Se 46%"}, {"frequency_cm-1": 104, "symmetry": "A1 (∥ c)", "relative_intensity": 100, "raman_active": true, "kinetic_energy": "Se 63%, Rb 34%"}, {"frequency_cm-1": 105, "symmetry": "B1", "relative_intensity": null, "raman_active": false, "kinetic_energy": "Se 74%, Rb 19%"}, {"frequency_cm-1": 108, "symmetry": "E2", "relative_intensity": null, "raman_active": true, "kinetic_energy": "Se 69%, Rb 30%"}, {"frequency_cm-1": 109, "symmetry": "E1 (⊥ c)", "relative_intensity": 100, "raman_active": true, "kinetic_energy": "Se 68%, Rb 32%"}, {"frequency_cm-1": 114, "symmetry": "E2", "relative_intensity": null, "raman_active": true, "kinetic_energy": "Se 82%, Rb 17%", "motion": "bends HgSe₄ groups"}, {"frequency_cm-1": 116, "symmetry": "A2", "relative_intensity": null, "raman_active": false, "kinetic_energy": "Rb 52%, Se 48%"}, {"frequency_cm-1": 117, "symmetry": "E1 (⊥ c)", "relative_intensity": 19, "raman_active": true, "kinetic_energy": "Rb 56%, Se 42%"}, {"frequency_cm-1": 120, "symmetry": "B2", "relative_intensity": null, "raman_active": false, "kinetic_energy": "Rb 61%, Se 39%"}, {"frequency_cm-1": 133, "symmetry": "B1", "relative_intensity": null, "raman_active": false, "kinetic_energy": "Se 88%", "motion": "stretches Hg–Se antisymmetrically"}, {"frequency_cm-1": 133, "symmetry": "A1 (∥ c)", "relative_intensity": 16, "raman_active": true, "kinetic_energy": "Se 86%", "motion": "stretches Hg–Se antisymmetrically"}, {"frequency_cm-1": 137, "symmetry": "E2", "relative_intensity": null, "raman_active": true, "kinetic_energy": "Se 80%", "motion": "stretches Hg–Se antisymmetrically"}, {"frequency_cm-1": 142, "symmetry": "E1 (⊥ c)", "relative_intensity": 65, "raman_active": true, "kinetic_energy": "Se 78%", "motion": "stretches Hg–Se antisymmetrically"}, {"frequency_cm-1": 152, "symmetry": "A1 (∥ c)", "relative_intensity": 0, "raman_active": true, "kinetic_energy": "Se 99%", "motion": "stretches Hg–Se symmetrically"}, {"frequency_cm-1": 153, "symmetry": "B1", "relative_intensity": null, "raman_active": false, "kinetic_energy": "Se 96%", "motion": "stretches Hg–Se symmetrically"}]}, "structure": {"cell": {"a": 10.73, "c": 8.102}, "sites": [["Rb", "6c", 0.1494, 0.8506, 0], ["Rb", "6c", 0.4756, 0.5244, 0.3185], ["Hg", "2b", "1/3", "2/3", 0.6949], ["Se", "2b", "1/3", "2/3", 0.0345], ["Se", "6c", 0.1931, 0.8069, 0.595]], "relaxed_in": "r²SCAN+rVV10", "starting_structure": "a calculated one from the Materials Project"}, "ground_state": {"method": "r²SCAN+rVV10", "program": "dft", "energy_above_hull_meV_per_atom": 0, "magnetic_order": "none"}, "notes_on_the_results": {"notes": ["The second strongest line, at 104 cm⁻¹, is 100% as strong as the strongest, so a small error could make them change places.", "The Born charges, as means over directions and each element's atoms, are 1.07 for Rb, 1.97 for Hg and −2.10 for Se. A line's dipole needn't follow from the mean Born charges, since their principal values run from 0.66 to 1.42 for Rb and from −2.74 to −1.68 for Se."]}, "run_times": {"this_property": ["r²SCAN+rVV10 finite-difference Γ-point phonons with their ground state (22 atoms, 36 k-points): 3.3 min on 16 vCPUs (AMD EPYC).", "r²SCAN DFPT permittivity and Born charges with their ground state (22 atoms, 36 k-points, further k-points of its own for the field's response): 70 s on 16 vCPUs (AMD EPYC).", "Together these used 72 vCPU-minutes."]}}